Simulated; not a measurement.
{"formula": "SrSn2Te4", "space_group": "Cmcm", "property": "electric field gradients and quadrupole couplings", "method": {"name": "r²SCAN+rVV10", "program": "dft", "known_error": "In our tests on 74 crystals, 83 quadrupole couplings of various elements lay typically 10% from the measured ones, and within 25% four times in five, though small ones can be far off."}, "notes": ["The gradients are for atoms at rest. Vzz is the tensor's principal value of largest size. A coupling is the size of eQVzz/h, for the isotope's tabulated quadrupole moment Q (Stone, IAEA, INDC(NDS)-0833, 2021). A site's number counts its element's sites in the structure's order.", "Spin–orbit coupling is left out, which can move the gradients at and beside Sn and Te. In our tests it moved some heavy elements' by next to nothing, and Bi's in Bi₂Se₃ by over half."], "caution": "Some of these results are doubtful; see the notes after them.", "values": {"sites": {"Sr": {"Vzz_1e21_V_per_m2": 4.09, "asymmetry": 0.07, "Vzz_axis": "along c", "isotope": "87Sr", "quadrupole_coupling_size_MHz": 30.2, "highest_NQR_line_MHz": 5.03}, "Sn": {"Vzz_1e21_V_per_m2": -12.6, "asymmetry": 0.03}, "Te1": {"Vzz_1e21_V_per_m2": -33.3, "asymmetry": 0.16}, "Te2": {"Vzz_1e21_V_per_m2": 44.3, "asymmetry": 0.79}, "Te3": {"Vzz_1e21_V_per_m2": 52.8, "asymmetry": 0.06}}}, "structure": {"cell": {"a": 4.537, "b": 14.917, "c": 13.828}, "sites": [["Sr", "4c", 0, 0.0935, 0.25], ["Sn", "8f", 0, 0.3635, 0.0599], ["Te", "4a", 0, 0, 0], ["Te", "4c", 0, 0.441, 0.25], ["Te", "8f", 0, 0.2694, 0.641]], "relaxed_in": "r²SCAN+rVV10", "starting_structure": "a calculated one from the Alexandria database"}, "ground_state": {"method": "r²SCAN+rVV10", "program": "dft", "energy_above_hull_meV_per_atom": 75, "magnetic_order": "none"}, "notes_on_the_results": {"notes": ["At Sn, Te1, Te2 and Te3, a coarser mesh of k-points may change the gradient by up to a quarter, or by 0.04 × 10²¹ V/m² where it is small.", "The remaining notes are on the crystal's structure and ground state.", "The ground state's bands, in r²SCAN+rVV10, touch or overlap only slightly, and that functional can close a real gap."]}, "run_times": {"this_property": ["r²SCAN+rVV10 single point with electric field gradients, 2 runs (14 atoms): 14 s (192 k-points) and 27 s (450 k-points) on 16 vCPUs (AMD EPYC)."]}}